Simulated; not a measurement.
{"formula": "AcCrO4Br", "space_group": "C2/m", "property": "electric field gradients and quadrupole couplings", "method": {"name": "r²SCAN", "program": "dft", "known_error": "In our tests on 74 crystals, 83 quadrupole couplings of various elements lay typically 10% from the measured ones, and within 25% four times in five, though small ones can be far off."}, "notes": ["The gradients are for atoms at rest. Vzz is the tensor's principal value of largest size. A coupling is the size of eQVzz/h, for the isotope's tabulated quadrupole moment Q (Stone, IAEA, INDC(NDS)-0833, 2021). A site's number counts its element's sites in the structure's order.", "We haven't compared a gradient at Ac with measurement, so the known error doesn't cover it.", "The values leave out spin–orbit coupling.", "The remaining notes are on the crystal's structure and ground state.", "The gap in r²SCAN is typically 20 to 30% too narrow, by our tests."], "caution": "Some of these results are doubtful; see the notes after them.", "values": {"sites": {"Cr": {"Vzz_1e21_V_per_m2": 3.08, "asymmetry": 0.23, "isotope": "53Cr", "quadrupole_coupling_size_MHz": 11.2, "highest_NQR_line_MHz": 5.64}, "Ac": {"Vzz_1e21_V_per_m2": 2.52, "asymmetry": 0.34}, "Br": {"Vzz_1e21_V_per_m2": 6.59, "asymmetry": 0.5, "Vzz_axis": "at 38° to its shortest bond (to Ac)", "isotope": "79Br", "quadrupole_coupling_size_MHz": 49.2, "highest_NQR_line_MHz": 25.6}, "O1": {"Vzz_1e21_V_per_m2": 3.47, "asymmetry": 0.76, "isotope": "17O", "quadrupole_coupling_size_MHz": 2.14, "highest_NQR_line_MHz": 0.59}, "O2": {"Vzz_1e21_V_per_m2": 3.49, "asymmetry": 0.92, "isotope": "17O", "quadrupole_coupling_size_MHz": 2.16, "highest_NQR_line_MHz": 0.578}, "O3": {"Vzz_1e21_V_per_m2": 4.32, "asymmetry": 0.79, "isotope": "17O", "quadrupole_coupling_size_MHz": 2.68, "highest_NQR_line_MHz": 0.733}}}, "structure": {"cell": {"a": 10.743, "b": 7.556, "c": 7.072, "beta": 103.22}, "sites": [["Cr", "4i", 0.135, 0, 0.256], ["Ac", "4i", 0.2637, 0, 0.8557], ["Br", "4i", 0.471, 0, 0.2458], ["O", "4i", 0.0178, 0, 0.7632], ["O", "4i", 0.2076, 0, 0.4838], ["O", "8j", 0.1776, 0.1724, 0.1383]], "relaxed_in": "r²SCAN", "starting_structure": "a calculated one from the Alexandria database"}, "ground_state": {"method": "r²SCAN", "program": "dft", "energy_above_hull_meV_per_atom": 0, "magnetic_order": "none"}, "notes_on_the_results": {"notes": ["By Löwdin's projections, Br's p orbital along the axis of Vzz holds 1.73 electrons, and the two across it 1.82 each on average. These counts move charge from anions to cations, so they compare only between sites with like neighbours, and to about 0.03 electron. In our tests an imbalance of under 0.2 electron followed the gradient poorly.", "Where the asymmetry is near 1, Vzz's sign and axis say little."]}, "run_times": {"this_property": ["r²SCAN single point with electric field gradients (14 atoms, 144 k-points): 53 s on 4 vCPUs (Intel Xeon).", "r²SCAN single point (14 atoms, 144 k-points): 53 s on 4 vCPUs (Intel Xeon).", "Together these used 7.1 vCPU-minutes."]}}